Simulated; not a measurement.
{"formula": "Pr5Tl3", "space_group": "I4/mcm", "property": "electron–phonon coupling and superconductivity", "method": {"name": "An attempt at harmonic phonons and their coupling to the electrons by linear response in r²SCAN, without spin–orbit coupling", "program": "our DFT code", "known_error": "In our tests, several metals that have been made had an imaginary phonon in PBEsol, and of the 48 that didn't, three had one in r²SCAN."}, "notes": ["The run wasn't on the structure given, but on the one to which it relaxes again in r²SCAN without moments.", "The remaining notes are on the crystal's structure and ground state.", "Pr is calculated as trivalent, with its 4f electrons held in the core, so their moment and levels are left out. Its PAW file is pslibrary's, regenerated with an added f projector that was set by agreement with VASP.", "The ground state's values with spin–orbit coupling are our DFT code's without it, plus the changes that VASP finds in r²SCAN, since our DFT code can't add it with our PAW files that hold 4f electrons in the core."], "caution": "The crystal's structure or ground state is in some doubt; see the notes after the results.", "structure": {"cell": {"a": 12.682, "c": 6.351}, "sites": [["Pr", "4b", 0, 0.5, 0.25], ["Pr", "16k", 0.0865, 0.2172, 0], ["Tl", "4a", 0, 0, 0.25], ["Tl", "8h", 0.1599, 0.6599, 0]], "relaxed_in": "r²SCAN", "starting_structure": "a calculated one from the Materials Project"}, "values": {"electron_phonon_coupling_lambda": null, "superconducting_temperature_without_4f_moments_K": null}, "ground_state": {"method": "r²SCAN", "program": "our DFT code", "energy_above_hull_meV_per_atom": 0, "magnetic_order_without_4f_moments": "ferrimagnetic", "kind_of_order_is_decided_in_this_method": false}, "notes_on_the_results": {"notes": ["No value is given. The ground state has moments, which a run in PBEsol didn't keep, and this calculation is of the crystal without them.", "Its phonons are real at the calculated wavevectors but come out imaginary between them, as they do in a crystal that is nearly unstable, or on a mesh that is too coarse. One such is 1.6i meV, which may be a real instability or the interpolation's fault. No larger mesh was tried, by our limits on a calculation's memory and time.", "The remaining notes are on the crystal's structure and ground state.", "The magnetic order is undecided, since the lowest states are too close to rank with confidence. DFT often gives a metal weak moments, outside its 4f shells, that the real one lacks, so this one's may not be real. In the real crystal, ordered 4f spins can induce such weak moments, and set their order."]}, "run_times": {"this_property": ["Our DFT code, r²SCAN single point, 2 runs (16 atoms): 22 s (24 k-points) and 61 s (180 k-points) on 4 vCPUs (Intel Xeon).", "Our DFT code, r²SCAN relaxation (16 atoms, 81 k-points, 4 steps): 28 s on 16 vCPUs (Intel Xeon).", "Our DFT code, r²SCAN DFPT electron–phonon coupling with its ground state, Boltzmann resistivity and Eliashberg equations, completed despite an imaginary phonon (16 atoms, 81 k-points, 3-point q-mesh, 1,536-point fine k- and q-mesh): 2.7 h on 60 vCPUs (Intel Xeon).", "Together these used 164 vCPU-hours."]}}